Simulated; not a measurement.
{"formula": "C28H28Br2N2O12", "space_group": "P-1", "property": "relaxed structure and formation energy", "method": {"name": "r²SCAN+rVV10", "program": "dft", "known_error": "On molecular and organic crystals with hydrogen in our tests, none with a Hubbard U, it put 14 formation energies 0.1 eV per atom below their measured enthalpies, and made volumes 5% too small, on average. Its competing phases and elements may have used any of our builds. Put on one zero, their energies agreed within 0.13 meV per atom in nine of ten, but about one magnetic run in fifty ended in another state."}, "notes": ["The hull is built from a list of measured and predicted phases of these elements, in the same method. Most of those were relaxed by a learned potential and then loosely by DFT, which in a few left the potential's cell as it was.", "The formation energy leaves out zero-point energy, which matters with so much hydrogen, and in our tests those of compounds rich in N–H bonds lay 0.06 to 0.19 eV per atom below their measured enthalpies.", "The cohesive energy is relative to free atoms, and not to free molecules.", "An organic compound can lie far above the hull and still keep, since its bonds change only over high barriers.", "The groups are judged by their atoms' distances, and leave out bonds to metals.", "A label such as C1 counts that element's sites, in the structure's order.", "The formation energy is relative to graphite, H₂ molecules, O₂ molecules, N₂ molecules and solid Br₂.", "Our list of phases has no other structure of this formula, so none was compared.", "In a crystal of molecules, the gap in r²SCAN+rVV10 was typically 35 to 45% narrower than by G₀W₀ in our tests."], "values": {"formation_energy_eV_per_atom": -0.401, "energy_above_hull_meV_per_atom": 202, "cohesive_energy_eV_per_atom": 4.96, "band_gap_eV": 2.34, "gap_is_direct": false, "least_direct_gap_eV": 2.41, "density_g_per_cm3": 1.77, "volume_Å3_per_atom": 9.68, "magnetic_order": "none", "covalent_groups_of_non_metals_per_formula_unit": {"C12H12N2": 1, "C8H4BrO4": 2, "H2O": 4}, "dimensions_of_bonding": 0, "is_polar": false, "nearest_neighbours_Å": {"H–O": 0.98, "H–N": 1.04, "C–H": 1.08, "C–O": 1.22, "C–C": 1.35, "C–Br": 1.9}, "neighbours": {"C1, C3, C5, C8, C13 and C14": "1 H at 1.08 to 1.09 Å and 2 C at 1.35 to 1.45 Å (C–C–C 120 to 124°)", "C2 and C6": "1 H at 1.08 Å, 1 N at 1.34 Å and 1 C at 1.37 to 1.38 Å (N–C–C 120°)", "C4, C9 and C11": "3 C at 1.39 to 1.50 Å", "C7 and C10": "2 O at 1.22 to 1.33 Å (124 to 126° apart) and 1 C at 1.49 to 1.50 Å", "C12": "2 C at 1.39 and 1.40 Å (121° apart) and 1 Br at 1.90 Å", "H1, H2, H3, H6, H7, H8, H12 and H13": "1 C at 1.08 to 1.09 Å", "H4": "1 N at 1.04 Å, facing 1 O at 1.65 Å (N–H···O 167°)", "H5, H9 and H14": "1 O at 0.98 Å, facing 1 O at 1.76 to 1.80 Å (O–H···O 162 to 174°)", "H10 and H11": "1 O at 0.98 to 1.01 Å, facing 1 O at 1.61 to 1.72 Å (O–H···O 167 to 168°)", "O1, O3 and O4": "1 C at 1.22 to 1.26 Å", "O2 and O6": "2 H at 0.98 Å (102 to 107° apart)", "O5": "1 H at 1.01 Å and 1 C at 1.33 Å", "N": "1 H at 1.04 Å and 2 C at 1.34 Å (C–N–C 122°)", "Br": "1 C at 1.90 Å"}, "lowest_mixture_of_other_formulas": [{"formula": "H2O", "space_group": "R-3", "share_of_atoms": 0.417, "formation_energy_eV_per_atom": -1.067, "structure_is_from": "the Materials Project"}, {"formula": "C", "share_of_atoms": 0.375}, {"formula": "NH4Br", "space_group": "P-43m", "share_of_atoms": 0.167, "formation_energy_eV_per_atom": -0.6, "structure_is_from": "the Materials Project"}, {"formula": "CO2", "space_group": "Pa-3", "share_of_atoms": 0.042, "formation_energy_eV_per_atom": -1.384, "structure_is_from": "the Materials Project"}], "energy_above_that_mixture_meV_per_atom": 202}, "structure": {"cell": {"a": 6.655, "b": 8.31, "c": 13.493, "alpha": 73.98, "beta": 85.97, "gamma": 76.23}, "sites": [["C", "2i", -0.027, 0.3319, 0.1988], ["C", "2i", 0.0491, 0.7051, 0.696], ["C", "2i", 0.048, 0.4462, 0.9719], ["C", "2i", 0.0739, 0.4963, 0.8607], ["C", "2i", 0.1464, 0.3676, 0.8096], ["C", "2i", 0.1652, 0.4117, 0.7038], ["C", "2i", 0.2296, 0.7794, 0.3797], ["C", "2i", 0.2904, 0.8103, 0.193], ["C", "2i", 0.2982, 0.6998, 0.292], ["C", "2i", 0.3181, 0.8746, 0.0028], ["C", "2i", 0.3356, 0.7488, 0.1062], ["C", "2i", 0.3593, 0.5228, 0.3025], ["C", "2i", 0.3958, 0.5717, 0.1194], ["C", "2i", 0.4106, 0.4589, 0.217], ["H", "2i", -0.0184, 0.1657, 0.3545], ["H", "2i", 0.0253, 0.2269, 0.1635], ["H", "2i", 0.1103, 0.3108, 0.0084], ["H", "2i", 0.1287, 0.6131, 0.57], ["H", "2i", 0.0964, 0.1138, 0.5432], ["H", "2i", 0.1872, 0.2335, 0.8527], ["H", "2i", 0.2168, 0.3177, 0.6603], ["H", "2i", 0.2453, 0.9479, 0.1832], ["H", "2i", 0.2472, 0.9762, 0.4965], ["H", "2i", 0.316, -0.0161, 0.678], ["H", "2i", 0.3699, 0.8886, 0.8568], ["H", "2i", 0.4285, 0.5199, 0.0536], ["H", "2i", 0.46, 0.3215, 0.227], ["H", "2i", 0.5123, 0.0252, 0.7066], ["O", "2i", 0.1093, 0.7114, 0.4455], ["O", "2i", 0.21, 0.0119, 0.56], ["O", "2i", 0.2556, 0.029, 0.9909], ["O", "2i", 0.2882, 0.9133, 0.3778], ["O", "2i", 0.3764, 0.8016, 0.9264], ["O", "2i", 0.3841, -0.0061, 0.7378], ["N", "2i", 0.1166, 0.5774, 0.6502], ["Br", "2i", 0.3853, 0.3561, 0.4321]], "relaxed_in": "r²SCAN+rVV10", "before_relaxation": {"source": "a measured one from the Crystallography Open Database", "space_group": "P-1", "cell": {"a": 6.969, "b": 8.651, "c": 13.673, "alpha": 72.77, "beta": 81.55, "gamma": 74.37}, "sites": [["C", "2i", 0.0011, 0.3288, 0.1983], ["C", "2i", 0.0145, 0.7143, 0.6972], ["C", "2i", 0.0401, 0.4515, 0.9696], ["C", "2i", 0.0569, 0.5048, 0.857], ["C", "2i", 0.1314, 0.3872, 0.8023], ["C", "2i", 0.1441, 0.4366, 0.6968], ["C", "2i", 0.2255, 0.7722, 0.3809], ["C", "2i", 0.2802, 0.8184, 0.1917], ["C", "2i", 0.2931, 0.7059, 0.2883], ["C", "2i", 0.3111, 0.8931, 0.0005], ["C", "2i", 0.331, 0.7665, 0.1023], ["C", "2i", 0.3643, 0.5375, 0.2935], ["C", "2i", 0.401, 0.5981, 0.1114], ["C", "2i", 0.4194, 0.484, 0.2056], ["H", "2i", 0.0255, 0.1746, 0.3395], ["H", "2i", 0.0507, 0.2468, 0.1637], ["H", "2i", 0.0906, 0.3392, 0.0008], ["H", "2i", 0.0972, 0.6264, 0.5816], ["H", "2i", 0.1224, 0.0893, 0.5527], ["H", "2i", 0.1727, 0.2751, 0.8368], ["H", "2i", 0.1926, 0.3577, 0.6598], ["H", "2i", 0.2364, 0.9318, 0.1866], ["H", "2i", 0.2522, 0.9792, 0.5085], ["H", "2i", 0.3258, 0.0071, 0.6831], ["H", "2i", 0.3799, 0.8953, 0.8705], ["H", "2i", 0.4364, 0.5613, 0.0524], ["H", "2i", 0.4687, 0.3711, 0.2102], ["H", "2i", 0.4822, 0.049, 0.7066], ["O", "2i", 0.0979, 0.7103, 0.4441], ["O", "2i", 0.2193, 0.0038, 0.5654], ["O", "2i", 0.2484, 0.0407, 0.9907], ["O", "2i", 0.2953, 0.8884, 0.3859], ["O", "2i", 0.3695, 0.8255, 0.9227], ["O", "2i", 0.3811, 0.0103, 0.7336], ["N", "2i", 0.0869, 0.5972, 0.6477], ["Br", "2i", 0.3987, 0.372, 0.4211]]}}, "measured": ["The calculation began from the structure of COD 8105207 (Zeitschrift für Kristallographie - New Crystal Structures, 2022, doi:10.1515/ncrs-2022-0002)."], "notes_on_the_results": {"notes": ["DFT reaches this structure both by itself and after a learned potential has taken the relaxation's first steps. No distortion of lower symmetry was looked for, except any that an order of spins or orbitals brings, so the crystal may be unstable against one.", "Its volume ends 8% smaller than in the measured structure from which it began. The calculation leaves out thermal and zero-point expansion.", "The strongest bonds, judged by their lengths, form separate C₁₂H₁₂N₂, C₈H₄O₄Br and H₂O groups, and the shortest contact between those is H–O at 1.61 Å. Between atoms other than H it is O–O at 2.61 Å.", "No moments survive from a start with parallel spins.", "The band gap is indirect, from the zone-boundary point k = (0, 0.5, 0) to the zone-boundary point k = (0.5, 0.5, 0). The least direct gap lies at a point near k = (0.37, 0.2, −0.25). Here k is in the reciprocal axes of the conventional cell."]}, "run_times": {"relaxation_and_ground_state": ["The learned potential PET-MAD, first guess at the structure, which DFT may not use (72 atoms): 68 s on 4 vCPUs (AMD EPYC).", "r²SCAN+rVV10 single point, 2 runs (72 atoms, 18 k-points, spin-polarised): 21 to 33 s each on 16 vCPUs (Intel Xeon).", "r²SCAN+rVV10 relaxation, 5 runs (72 atoms): from 18 s (12 k-points, 2 steps) to 3.2 min (18 k-points, 16 steps) on 16 vCPUs, summing to 5.0 min.", "r²SCAN+rVV10 single point with band energies, 3 runs (72 atoms, 18 k-points): from 19 s (bands at 93 k-points) to 41 s (bands at 60 k-points) on 16 vCPUs, summing to 82 s.", "Together these used 2.0 vCPU-hours."]}}